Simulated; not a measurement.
{"formula": "Ca2PdAuAl4", "space_group": "Amm2", "property": "surface energy and work function", "of": {"face": "(0 1 0)", "termination": "Ca2PdAuAl4, with Ca2PdAuAl4 at 2.13 Å beneath it as cut"}, "method": {"name": "r²SCAN on a slab", "program": "dft", "known_error": "In our r²SCAN tests, work functions were 0.2 eV too low on average and up to 0.7 (37 faces of 16 crystals), and five elements' mean surface energies within 21% of measurement; compounds' are untested."}, "notes": ["The surface stress is rough: in our test on one face of a metal, it went from 0.8 to 1.9 N/m with the mesh and the thickness.", "The cut breaks 21.2 Ca–Al (3.21 to 3.44 Å), 5.3 Al–Al (3.02 Å), 5.3 Au–Al (2.65 Å), 5.3 Pd–Al (2.61 Å), 2.7 Ca–Au (3.13 Å) and 2.7 Ca–Pd (3.16 Å) bonds per nm², for the two new faces together.", "The slab is bare and stoichiometric. A learned potential (PET-OMat) chose its cut and starting positions, from which r²SCAN relaxed it. A reconstruction may have been missed, and no other thickness was tried.", "The values leave out spin–orbit coupling."], "values": {"surface_energy_J_per_m2": 1.28, "work_function_eV": 3.89, "tensile_surface_stress_averaged_over_directions_N_per_m": 1.6, "outer_atoms_move_out_from_slab_middle_A": {"Ca": 0.05, "Pd": -0.11, "Au": -0.08, "Al": -0.06}}, "structure": {"cell": {"a": 7.216, "b": 4.262, "c": 10.458}, "sites": [["Ca", "2a", 0, 0, 0], ["Ca", "2b", 0.5, 0, 0.1233], ["Pd", "2a", 0, 0, 0.2766], ["Au", "2b", 0.5, 0, 0.8429], ["Al", "4c", 0.1896, 0, 0.7152], ["Al", "4c", 0.3021, 0, 0.4048]], "relaxed_in": "r²SCAN", "starting_structure": "a calculated one from the Open Quantum Materials Database", "slab": {"atoms": 40, "thickness_A": 10.7, "surface_cell": {"a": 7.22, "b": 10.46, "gamma": 90.0}}}, "ground_state": {"method": "r²SCAN", "program": "dft", "energy_above_hull_meV_per_atom": 23, "magnetic_order": "none"}, "run_times": {"this_property": ["The learned potential PET-OMat, first guess at the structure, which DFT may not use (8 atoms): 7 s on 4 vCPUs (AMD EPYC).", "The learned potential PET-OMat, screening and relaxations of candidate slabs, 3 runs (at most 112 atoms): from 19 s (1 face) to 2.9 min (14 faces) on 16 vCPUs, summing to 3.7 min.", "r²SCAN relaxation in a fixed cell, 5 runs (cell with vacuum): from 18 s (24 atoms, 45 k-points, 5 steps) to 1.9 min (32 atoms, 35 k-points, 6 steps) on 16 vCPUs, summing to 4.8 min.", "r²SCAN single point, 10 runs: from 15 s (8 atoms, 1,521 k-points) to 2.1 min (32 atoms, 70 k-points, cell with vacuum) on 16 vCPUs, summing to 9.3 min.", "Together these used 4.8 vCPU-hours.", "These runs were for 5 cuts of its faces together."]}}